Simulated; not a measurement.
{"subject": "Diffusion of one Ta adatom at an A step (with a square microfacet) of Zn(0001)", "series": ["Adatoms at an A step (with a square microfacet) of Zn(0001), in which the adatom changes", "Ta adatoms at an A step (with a square microfacet) of metals' close-packed faces, in which the substrate's metal changes"], "substrate": "The cell has Zn₁₀₈ and one adatom, in 7.78 × 18.63 Å at 90°, and is 25.7 Å high. It was cut from the hcp crystal (a = 2.594 Å in r²SCAN+rVV10, and r²SCAN+rVV10's c/a of 1.881), with close-packed rows along x, and its lowest 54 atoms are held. The slab is the vicinal (1 0 -1 8) face, whose straight steps have no kinks and lie only four or five rows apart. The clean slab was relaxed in each semilocal method, also from one random shake, which found nothing lower by over 0.02 eV. No other reconstruction was tried, whatever the real face does.", "method": {"r²SCAN+rVV10": "Plane-wave PAW in the DFT code, with a cutoff of 450 eV (the middle of a smooth one), 4 × 2 k-points shifted off Γ, Gaussian smearing of 0.15 eV extrapolated to zero, and a dipole correction. Spin is collinear, with a free moment. Each site and saddle is converged to 0.03 eV/Å on DFT's own forces, and each saddle's DFT curvature along its path is negative or nearly zero, unless a doubt says otherwise. Forces had an SCF tolerance of 1e-6 eV an atom, which is looser than the default. Each energy had the default, and the program's search for lower electronic states.", "PBEsol": "Converged in the same way at its own lattice constant (+0.1%), with a cutoff of 420 eV. Its points began at r²SCAN+rVV10's, and it had no search of its own for other sites or paths.", "RPBE": "Converged in the same way at its own lattice constant (+3.2%), with a cutoff of 420 eV. Its points began at r²SCAN+rVV10's, and it had no search of its own for other sites or paths.", "search": "The learned potential PET-MAD-S v1.6.0, corrected to this case's 9 r²SCAN+rVV10 points, proposed the structures. From 18 unlike places it found 1 site and traced 0 paths between sites. Exchange with the surface's atoms isn't covered. Every energy here is DFT's, but which sites a saddle joins, and the stability of each point in other directions, rest on that corrected potential.", "left_out": "The energies have no zero-point or thermal part, and no spin–orbit coupling. The cell is neutral, and the surface has no defects but those named."}, "known_errors": ["Against 5 measured barriers along steps, r²SCAN+rVV10's median error is 35% (0.27 eV), and against 10 measured Ehrlich–Schwoebel barriers it is 0.15 eV (120% of their mean size), with 0.68 eV the worst. PBEsol's are 39% and 136%, and RPBE's 30% and 98%. Always guessing the median measured value would err by 18% and 0.05 eV (44%), so both miss our marks. It was noticed afterwards that one measured descent probably counts from a trap at the step's brink. Counted so, r²SCAN+rVV10's median error falls to 0.10 eV (85%), which still misses. Real steps have kinks, at which descent can be easier. On flat faces, mostly of metals, r²SCAN+rVV10's barriers have a median error of 26% against 87 measurements, which misses our mark of 20%.", "Against 26 measured adsorption energies of metal atoms, nearly all on metals, r²SCAN+rVV10's median error is 26% (0.53 eV; always guessing the measured median gives 15%), and it binds too strongly in 21. That misses our mark of 10%.", "A harder search from other starts, begun on another potential, was made for 7 random cases of this sort (1 slower one had not ended, and may do worse). It changed none of 27 barriers by over 0.03 eV, and 1 more had a value in only one of the searches. Rearranged structures are only met by chance, and it met one over 0.1 eV below the usual search's lowest in none of those cases.", "In 4 random cases at steps, one more layer with a finer k-mesh and more vacuum changed barriers by a mean of 0.02 eV (4% of their mean size) and at most 0.05 eV, and adsorption energies by a mean of 0.01 eV (1% or less of their mean size) and at most 0.01 eV. It changed one case's Ehrlich–Schwoebel barriers by more, from +0.09 to -0.06 eV by a hop, and from -0.07 to -0.16 by exchange. Wider terraces weren't tried. "], "meanings": "An adsorption energy is from the clean slab and the free atom, and is negative where the atom binds. The terrace's hop runs along the step, between the first and second rows behind the edge's own. A barrier for descending counts from the lowest site at the brink, or from the terrace's if the brink has none. An Ehrlich–Schwoebel barrier is the descent's saddle less that of the terrace's hop. In an exchange the adatom takes the place of an atom of the edge, and pushes it out to the step's foot. Exchange on the terrace and along the foot isn't covered, though on some (100) faces it is the terrace's easier move.", "energies_eV": {"adsorption energy in the rearranged structure": {"r²SCAN+rVV10": -6.15, "PBEsol": -6.807, "RPBE": -5.777}}, "not_found": ["r²SCAN+rVV10 has no barrier for hopping on the terrace, as its search found no stable site or no path for that.", "r²SCAN+rVV10 has no barrier for hopping along the step's foot, as its search found no stable site or no path for that.", "r²SCAN+rVV10 has no barrier for descending by a hop, as its search found no stable site or no path for that."], "agreement_between_methods": ["They agree on the sign of each energy that more than one of them gives."], "sites_and_saddles_in_r²SCAN+rVV10": {"rearranged structure": {"nearest_neighbours_A": "1 Zn at 2.48, 1 Zn at 2.51, 1 Zn at 2.56, 2 Zn at 2.83, 2 Zn at 2.88, 2 Zn at 2.97", "distance_beyond_the_edge's_row_A": -0.58, "height_over_the_edge's_row_A": -0.28, "most_displaced_atom_of_the_slab": "Zn, by 2.30 Å, with its neighbours 1 Ta at 2.48 Å", "adatom's_Bader_charge_e": 0.73, "adatom's_Hirshfeld_moment_muB": 0.0, "change_in_the_work_function_eV": -0.27, "atoms_around_the_adatom_A": "Ta 0.00 0.00 0.00; Zn -0.01 1.12 2.22; Zn 0.00 1.07 -2.27; Zn 0.00 -2.37 0.98; Zn -1.27 2.51 -0.32; Zn 1.27 2.51 -0.33; Zn 2.59 0.73 1.02; Zn -2.59 0.73 1.02; Zn 2.48 -1.63 0.21; Zn -2.48 -1.62 0.20; Zn 1.25 -1.61 -2.19; Zn -1.25 -1.61 -2.19; Zn 2.54 0.56 -1.68; Zn -2.55 0.56 -1.68; Zn 1.33 -3.90 -0.44; Zn -1.34 -3.90 -0.44"}}, "clean_surface": {"work_function_eV": {"r²SCAN+rVV10": 4.3, "PBEsol": 4.27, "RPBE": 3.96}}, "free_atom": {"moment_muB": {"r²SCAN+rVV10": 3.0, "PBEsol": 3.0, "RPBE": 3.0}}, "run_times": ["r²SCAN+rVV10 relaxation of a bulk metal in the DFT code (2 atoms): 10 s on 8 vCPUs (AMD EPYC).", "r²SCAN+rVV10 relaxation of a clean slab (108 atoms): 30 s on one H100.", "search for sites and paths on the learned potential PET-MAD-S v1.6.0 (109 atoms): 321 s on 8 vCPUs (Intel Xeon).", "r²SCAN+rVV10 single points that steer the search in the DFT code, 4 runs (109 atoms): 13 to 27 s each on one H100.", "search for sites and paths on the learned potential PET-MAD-S v1.6.0, corrected to the DFT points so far, 3 runs (109 atoms): 59 to 134 s each on 8 vCPUs (AMD EPYC, Intel Xeon).", "r²SCAN+rVV10 points that settle a minimum, and its search for lower states, in the DFT code (109 atoms): 40 s on one H100.", "r²SCAN+rVV10 single point of a clean slab, with the search for lower states, in the DFT code (108 atoms): 27 s on one H100.", "r²SCAN+rVV10 states of a free atom in the DFT code (1 atoms): 49 s on 8 vCPUs (AMD EPYC).", "PBEsol relaxation of a bulk metal in the DFT code (2 atoms): 8 s on 8 vCPUs (AMD EPYC).", "PBEsol relaxation of a clean slab, 2 runs (108 atoms): 9 to 20 s each on one H100.", "PBEsol single point of a clean slab, with the search for lower states, in the DFT code (108 atoms): 20 s on one H100.", "PBEsol states of a free atom in the DFT code (1 atoms): 16 s on 8 vCPUs (AMD EPYC).", "PBEsol points that settle a minimum, and its search for lower states, in the DFT code (109 atoms): 55 s on one H100.", "RPBE relaxation of a bulk metal in the DFT code (2 atoms): 8 s on 8 vCPUs (AMD EPYC).", "RPBE relaxation of a clean slab, 2 runs (108 atoms): 11 to 21 s each on one H100.", "RPBE single point of a clean slab, with the search for lower states, in the DFT code (108 atoms): 20 s on one H100.", "RPBE states of a free atom in the DFT code (1 atoms): 17 s on 8 vCPUs (AMD EPYC).", "RPBE points that settle a minimum, and its search for lower states, in the DFT code (109 atoms): 84 s on one H100."]}